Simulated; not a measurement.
{"formula": "AgAlS2", "space_group": "I-42d", "property": "relaxed structure and ground state", "method": {"name": "r²SCAN", "program": "VASP 6.6.1", "in_general": "The crystal is relaxed with density functional theory in VASP, a plane-wave PAW code, using r²SCAN, a meta-GGA functional, with spin. DFT starts from a learned potential's guess (PET-MAD or PET-OMat) where that lies near the starting structure, and from the starting structure too where the guess goes far. A few collinear magnetic orders are tried wherever a moment survives, and the relaxation keeps the starting symmetry unless such an order lowers it. All this is at 0 K, for perfectly ordered crystals, without zero-point energy, spin–orbit coupling, a Hubbard U or long-range dispersion forces. VASP gives the energies, forces and stresses, and our own optimiser moves the atoms and the cell, with the stress corrected for the finite cutoff."}, "structure": {"cell": {"a": 5.726, "c": 10.34}, "sites": [["Ag", "4a", 0, 0, 0], ["Al", "4b", 0, 0, 0.5], ["S", "8d", 0.2957, 0.25, 0.125]], "relaxed_in": "r²SCAN", "starting_structure": "a measured one from the Crystallography Open Database", "before_relaxation": {"space_group": "I-42d", "cell": {"a": 5.695, "c": 10.26}, "sites": [["Ag", "4a", 0, 0, 0], ["Al", "4b", 0, 0, 0.5], ["S", "8d", 0.3, 0.25, 0.125]]}}, "values": {"volume_Å3_per_atom": 21.19, "density_g_per_cm3": 3.9, "formation_energy_eV_per_atom": -0.919, "cohesive_energy_eV_per_atom": 4.0, "band_gap_eV": 2.51, "least_direct_gap_eV": 2.54, "magnetic_order": "none"}, "measured": ["Measured at an unlisted temperature: a = 5.695 Å and c = 10.260 Å (Hahn et al., Zeitschrift für anorganische und allgemeine Chemie, 1953; COD 1509153). The relaxed volume is 1.9% larger. In the measured cell, the relaxed fractional coordinates put every atom within 0.03 Å of its measured place."], "notes_on_the_results": {"notes": ["Relaxed AgAlS₂: space group I-42d, 8 atoms in the primitive cell, 21.19 Å³ per atom, 3.90 g/cm³", "Neighbours: Ag has 4 S at 2.57 Å [AgS₄ tetrahedron, angles 105 to 120°]. Al has 4 S at 2.26 Å [AlS₄ tetrahedron]. S has 2 Al at 2.26 Å (118° apart) and 2 Ag at 2.57 Å. The shortest Ag–Ag distance is 3.86 Å, Ag–Al 3.86 Å and Al–Al 3.86 Å.", "Formation energy: −0.919 eV per atom, from fcc Ag (space group Fm-3m), fcc Al (space group Fm-3m) and orthorhombic S₈ (space group Fddd).", "Magnetism: no moments survive from a start with parallel spins.", "Band gap (r²SCAN): 2.51 eV, indirect, from a point near k = (0.57, 0, 0) to Γ. The least direct gap is 2.54 eV, at Γ. Here k is in the reciprocal axes of the conventional cell."]}, "run_times": {"this_calculation": ["VASP, r²SCAN single point, 2 runs (8 atoms): 53 s (147 k-points) and 2.5 min (32 k-points, spin-polarised, light settings) on 16 vCPUs (Intel Xeon).", "The learned potential PET-OMat, finite-difference Hessian to precondition DFT's relaxation (8 atoms): 6 s on 4 vCPUs (Intel Xeon).", "VASP, r²SCAN relaxation (8 atoms, 32 k-points, 3 steps): 2.5 min on 16 vCPUs (AMD EPYC).", "VASP, r²SCAN single point with band energies (8 atoms, 75 k-points, bands at 69 k-points): 91 s on 16 vCPUs (Intel Xeon).", "Together these used 2.0 vCPU-hours."]}}